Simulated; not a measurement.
{"formula": "VW3Mo2", "space_group": "Cmmm", "property": "orbital make-up of the electronic states", "method": {"name": "r²SCAN, with Löwdin's projections of the states", "program": "our DFT code", "known_error": "In our tests on 61 crystals, our DFT code and VASP agreed within 0.05 eV on a centre and 1 point on a share nine times in ten, but another choice of orbitals often changes a share by 10 to 60% of itself, and typically moves a centre by 0.1 eV, or by 0.3 for an early metal's d and 0.7 for a metal's p."}, "notes": ["Our DFT code projects the states on free atoms' orbitals, made orthogonal by Löwdin's method, and our own script averages over energy, so counts and shares are approximate.", "A shell's centre is the mean energy of the middle 80% of its filled states, over all its element's atoms, and its marks are the means around their 10% and 90% points. Its count includes its share of the bonds, so a formally empty shell has one too.", "Energies are from the Fermi level, and states are counted down to −17 eV. A shell may have gaps between its marks, so its centre is a mean and needn't be a level. Weight in a distant band can pull a mark far out, and the centre too.", "Densities of states are of both spins, and are converged to about 5%, except beside narrow peaks and in dips. Those at the Fermi level are averaged over about 0.1 eV, so beside a steep edge they take in its tail.", "The rest of the states lies in shells that aren't named, such as most elements' outer s, or in no orbital, as between the atoms. Most metals' empty p shells aren't projected on, so their neighbours' counts and shares take in part of that weight.", "These states are calculated without spin–orbit coupling, which would split W 5d."], "values": {"filled_shells": {"V 3d": {"electrons_per_atom": 3.9, "centre_eV": -1.77, "lower_mark_eV": -3.9, "upper_mark_eV": -0.5}, "W 5d": {"electrons_per_atom": 4.9, "centre_eV": -2.9, "lower_mark_eV": -4.9, "upper_mark_eV": -1.1}, "Mo 4d": {"electrons_per_atom": 5.2, "centre_eV": -2.9, "lower_mark_eV": -5.0, "upper_mark_eV": -1.1}}, "states_at_the_fermi_level_per_eV_per_atom": 0.45, "mean_states_per_eV_per_atom_in_ranges_from_the_fermi_level": {"−1.5 to 0 eV": 0.8, "−0.3 to 0 eV": 0.43, "0 to 0.3 eV": 0.45, "0 to 1.5 eV": 0.71}, "shares_at_the_fermi_level_percent": {"W 5d": 34, "Mo 4d": 27, "V 3d": 23, "the rest": 17}, "states_at_the_fermi_level_per_eV_per_atom_of_its_element": {"V 3d": 0.62, "W 5d": 0.3, "Mo 4d": 0.36}}, "structure": {"cell": {"a": 4.442, "b": 9.402, "c": 8.84}, "sites": [["V", "4i", 0, 0.1659, 0], ["W", "4k", 0, 0, 0.2473], ["W", "8n", 0, 0.3325, 0.2459], ["Mo", "2b", 0.5, 0, 0], ["Mo", "2c", 0.5, 0, 0.5], ["Mo", "4j", 0, 0.1665, 0.5]], "relaxed_in": "r²SCAN", "starting_structure": "a calculated one from the Alexandria database"}, "ground_state": {"method": "r²SCAN", "program": "our DFT code", "energy_above_hull_meV_per_atom": 19, "magnetic_order": "none"}, "notes_on_the_results": {"notes": ["Within 1.5 eV of the Fermi level the density of states, per eV and atom and averaged over about 0.1 eV, is highest (1.33) at the lower end of that range. Within 1.5 eV of the Fermi level it is lowest (0.42) at −0.25 eV."]}, "run_times": {"this_property": ["Our DFT code, r²SCAN single point with density of states (12 atoms, 324 k-points, 2,048-point k-mesh for the density of states): 42 s on 16 vCPUs (AMD EPYC)."]}}